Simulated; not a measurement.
{"formula": "Cu3Nb2O8", "space_group": "P-1", "property": "relaxed structure and formation energy", "method": {"name": "r²SCAN", "program": "dft", "known_error": "On oxides and halides in our tests, it missed measured formation enthalpies by 0.07 eV per atom and volumes by 1% on average. Its competing phases and elements may have used one too. Put on one zero, their energies agreed within 0.13 meV per atom in nine of ten, but about one magnetic run in fifty ended in another state."}, "notes": ["The hull is built from a list of measured and predicted phases of these elements, in the same method. Most of those were relaxed by a learned potential and then loosely by DFT, which in a few left the potential's cell as it was.", "In our tests the cohesive energies of 22 transition metals missed by 0.4 eV per atom on average, and a compound carries its elements' errors in proportion.", "A label such as Cu1 counts that element's sites, in the structure's order.", "A crystal with this formula and space group has been made, but this one began from another, predicted structure, and needn't have the same arrangement of atoms.", "The formation energy is relative to fcc Cu, bcc Nb and O₂ molecules.", "Its gap is called direct or indirect in the zone of the magnetic cell, which is twice as large as the crystal's primitive cell and folds its bands.", "r²SCAN can choose the wrong magnetic order, or give one to a crystal that really has none."], "caution": "Some of these results are doubtful; see the notes after them.", "values": {"formation_energy_eV_per_atom": -1.823, "energy_above_hull_meV_per_atom": 89, "cohesive_energy_eV_per_atom": 5.46, "band_gap_eV": 1.38, "gap_is_direct": false, "least_direct_gap_eV": 1.46, "density_g_per_cm3": 4.88, "volume_Å3_per_atom": 13.19, "magnetic_order": "antiferromagnetic", "kind_of_order_is_decided_in_this_method": true, "net_moment_μB_per_formula_unit": 0.0, "dimensions_of_bonding": 3, "is_polar": false, "nearest_neighbours_Å": {"Nb–O": 1.8, "Cu–O": 1.88}, "neighbours": {"Cu1": "4 O (2 at 1.88 and 2 at 2.03 Å) [CuO₄ square, angles 85 to 95°]", "Cu2": "5 O (4 at 1.90 to 1.95 and 1 at 2.70 Å)", "Nb": "6 O (4 at 1.80 to 1.94, 1 at 2.33 and 1 at 2.61 Å)", "O1": "1 Nb at 1.80 Å and 1 Cu at 1.90 Å (Nb–O–Cu 131°)", "O2": "2 Cu at 1.88 and 1.95 Å and 2 Nb at 1.94 and 2.61 Å", "O3": "2 Nb at 1.92 and 2.33 Å and 2 Cu at 2.03 and 2.70 Å", "O4": "1 Nb at 1.90 Å and 2 Cu at 1.90 and 1.93 Å"}, "shortest_distances_of_other_pairs_Å": {"Cu–Cu": 2.85, "Cu–Nb": 3.17, "Nb–Nb": 3.37}, "lowest_mixture_of_other_formulas": [{"formula": "Nb2O5", "space_group": "C2/c", "share_of_atoms": 0.538, "formation_energy_eV_per_atom": -2.889, "structure_is_from": "the Materials Project"}, {"formula": "CuO", "space_group": "C2/c", "share_of_atoms": 0.462, "formation_energy_eV_per_atom": -0.771, "structure_is_from": "the Materials Project"}], "energy_above_that_mixture_meV_per_atom": 89}, "measured": ["Measured on Nb2Cu3O8 (P-1): band gap 2.5 eV (film, 145 nm, 295 K, UV-vis absorption edge)."], "structure": {"cell": {"a": 5.714, "b": 5.289, "c": 6.477, "alpha": 79.1, "beta": 95.11, "gamma": 65.28}, "sites": [["Cu", "1a", 0, 0, 0], ["Cu", "2i", 0.2697, 0.154, 0.3383], ["Nb", "2i", 0.3623, 0.367, 0.8364], ["O", "2i", 0.0984, 0.6996, 0.6807], ["O", "2i", 0.2457, 0.1456, 0.0383], ["O", "2i", 0.314, 0.6083, 0.1068], ["O", "2i", 0.3866, 0.1655, 0.6195]], "relaxed_in": "r²SCAN", "before_relaxation": {"source": "a calculated one from the Open Quantum Materials Database", "space_group": "P-1", "cell": {"a": 5.192, "b": 5.475, "c": 6.653, "alpha": 67.27, "beta": 84.2, "gamma": 67.77}, "sites": [["Cu", "1a", 0, 0, 0], ["Cu", "2i", 0.2522, 0.1592, 0.3549], ["Nb", "2i", 0.3836, 0.3426, 0.7941], ["O", "2i", 0.1446, 0.6991, 0.6299], ["O", "2i", 0.2299, 0.1657, 0.0628], ["O", "2i", 0.281, 0.6262, 0.1596], ["O", "2i", 0.3753, 0.1292, 0.6281]]}}, "notes_on_the_results": {"notes": ["DFT reaches this structure both by itself and after a learned potential has taken the relaxation's first steps. No distortion of lower symmetry was looked for, except any that an order of spins or orbitals brings, so the crystal may be unstable against one.", "The crystal's relaxation moved far from the starting structure.", "Through its 4 O, Cu1 shares edges with 2 Nb, and corners with 4 Cu (Cu–O–Cu 103 to 121°) and 4 Nb. Through its 5 O, Cu2 shares edges with 1 Cu and 2 Nb, and corners with 2 Cu (Cu–O–Cu 103 to 121°) and 3 Nb. Through its 6 O, Nb shares edges with 3 Cu and 2 Nb, and corners with 5 Cu.", "Another structure of this formula, one from the Materials Project in space group P-1 too but with its atoms arranged differently, lies 60 meV per atom below the crystal. That structure has a formation energy of −1.883 eV per atom and 11.5 Å³ per atom, and is listed with 13 atoms in its primitive cell. On its own mesh of k-points, that structure's gap is 1.1 eV in r²SCAN (a full calculation may find another magnetic order, and a gap that differs by about 1 eV).", "Without a U, the gap in r²SCAN of a compound with moments on an open d shell can be several times too narrow."]}, "run_times": {"relaxation_and_ground_state": ["The learned potential PET-MAD, first guess at the structure, which DFT may not use (13 atoms): 13 s on 4 vCPUs (Intel Xeon).", "r²SCAN single point, 8 runs (13 atoms): from 7 s (60 k-points, light settings) to 18 s (60 k-points, spin-polarised) on 4 vCPUs (AMD EPYC), summing to 98 s.", "r²SCAN single point, 23 runs (spin-polarised): from 5 s (26 atoms, 30 k-points, light settings) to 21 s (26 atoms, 140 k-points) on 16 vCPUs (AMD EPYC), summing to 4.1 min.", "r²SCAN relaxation, 5 runs (spin-polarised): from 7 s (13 atoms, 48 k-points, 2 steps) to 51 s (26 atoms, 140 k-points, 6 steps) on 16 vCPUs (AMD EPYC), summing to 1.9 min.", "r²SCAN single point with band energies, 3 runs (26 atoms, 140 k-points, spin-polarised): from 25 s (bands at 15 k-points) to 45 s (bands at 117 k-points) on 16 vCPUs (AMD EPYC), summing to 1.7 min.", "Together these used 2.2 vCPU-hours."]}}